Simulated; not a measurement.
{"material": "amorphous Ti₀.₇Sr₀.₃O₁.₂₄N₀.₃₁ on 4H-SiC", "family": "amorphous insulators on GaN and silicon carbide", "design": {"channel": "4H-SiC", "host": "Ti", "guest": "Sr", "share": 0.3, "nitrogen": 0.2}, "what": "one periodic stack of amorphous Ti₀.₇Sr₀.₃O₁.₂₄N₀.₃₁ and 4H-SiC(0001), with two interfaces", "formula": "Sr12Ti28C120H24N14O59Si120", "method": "Quenched from the melt with the learned potential PET-MAD, and partly relaxed in r²SCAN with the channel's inner planes held. The barriers use this stack's line-up, HSE06 edges for the channel, and dielectric-dependent PBE0 edges for the vibrating glass. The channel is two mirrored halves, whose backs are capped with hydrogen and face each other across a gap.", "check_against_measurements": {"summary": "Barriers for holes were compared with 18 photoemission values from three groups, mostly of simple oxides on GaN. A change of insulator within one group's values was 0.63 eV off, against 1.03 eV for predicting no change, but among the metal oxides alone it was hardly better than predicting no change. Barriers for electrons failed the same check (1.6 eV off, no better than no change), and oxynitrides, the interface's own dipole and the other properties are unchecked.", "properties": {"barrier for holes": {"bar": "missed, with an error in a change of 0.63 eV, where 0.5 was allowed and predicting no change gives 1.03", "least_change_taken_as_resolved": "0.65 eV"}}, "failed": {"barrier for electrons": "an error in a change of 1.63 eV, against a bar of 0.50 and 1.60 for predicting no change"}}, "known_limit": "Against 12 measured cases on GaN and SiC, ten of this method's conduction edges were within about 0.8 eV, as often high as low. MgO's was about 3 eV too low, and that of an oxide of Al and Ti 1.5 eV too high. So a change in the barrier for electrons between insulators was no better than predicting none.", "caveats": ["By our own rule, a cell is partly crystallised if its cations' strongest Bragg peak is over half a perfect crystal's. Glassy ones have 0.15 to 0.4 of it, and some lie between.", "The hybrid's gaps of these glasses can miss those of real films by about 2 eV either way. Silica's is 9.9 eV against a measured 8.9 (Afanas'ev and Stesmans, 2000), and MgO's barriers on GaN are 2.3 eV for holes and 0.1 for electrons, against a measured 1.2 and 2.8 (Supardan and colleagues, 2019)."], "quench_ps": 13.8, "partly_crystallised": false, "strongest_bragg_peak_of_the_cations": 0.224, "barriers_ev": {"electrons": -1.076, "holes": 2.197}, "r2scan_gap_at_one_k_point_ev": 0.594, "largest_force_left_ev_angstrom": 0.186, "structure_from_learned_potential": {"lattice_angstrom": [[9.228, 5.328, 0.0], [-9.228, 5.328, 0.0], [0.0, 0.0, 45.726]], "sites_fractional": [["Si", 0.0017, 0.505, 0.5994], ["Si", 0.1624, 0.8309, 0.5996], ["Si", 0.002, 0.0043, 0.601], ["Si", 0.1738, 0.3392, 0.5997], ["Si", 0.3348, 0.6737, 0.6007], ["Si", 0.333, 0.1684, 0.6005], ["Si", 0.4983, 0.5045, 0.5999], ["Si", 0.6683, 0.8426, 0.5987], ["Si", 0.5069, 0.0062, 0.5993], ["Si", 0.6669, 0.3385, 0.5975], ["Si", 0.835, 0.6709, 0.5981], ["Si", 0.8359, 0.1749, 0.6001], ["C", 0.167, 0.6692, 0.5852], ["C", 0.3337, 0.0012, 0.5874], ["C", 0.169, 0.1698, 0.5859], ["C", 0.3356, 0.5067, 0.5853], ["C", 0.5017, 0.8382, 0.5852], ["C", 0.4983, 0.3361, 0.5859], ["C", 0.6668, 0.6721, 0.5861], ["C", 0.8357, 0.0073, 0.5862], ["C", 0.6699, 0.1728, 0.5847], ["C", 0.8344, 0.504, 0.5846], ["C", 0.0007, 0.8373, 0.5852], ["C", 0.004, 0.3378, 0.5865], ["Si", 0.1666, 0.6669, 0.5444], ["Si", 0.3331, 0.0001, 0.545], ["Si", 0.1671, 0.1671, 0.5447], ["Si", 0.3336, 0.5012, 0.5445], ["Si", 0.5001, 0.8338, 0.5443], ["Si", 0.4989, 0.3336, 0.5444], ["Si", 0.6663, 0.6676, 0.5445], ["Si", 0.8339, 0.0016, 0.5447], ["Si", 0.6674, 0.1674, 0.544], ["Si", 0.8339, 0.5008, 0.5439], ["Si", 0.0003, 0.8341, 0.5443], ["Si", 0.0008, 0.334, 0.5448], ["C", 0.1667, 0.5, 0.5306], ["C", 0.3333, 0.8333, 0.5306], ["C", 0.1667, 1.0, 0.5306], ["C", 0.3333, 0.3333, 0.5306], ["C", 0.5, 0.6667, 0.5306], ["C", 0.5, 0.1667, 0.5306], ["C", 0.6667, 0.5, 0.5306], ["C", 0.8333, 0.8333, 0.5306], ["C", 0.6667, 1.0, 0.5306], ["C", 0.8333, 0.3333, 0.5306], ["C", 0.0, 0.6667, 0.5306], ["C", 0.0, 0.1667, 0.5306], ["Si", 0.1667, 0.5, 0.4892], ["Si", 0.3333, 0.8333, 0.4892], ["Si", 0.1667, 1.0, 0.4892], ["Si", 0.3333, 0.3333, 0.4892], ["Si", 0.5, 0.6667, 0.4892], ["Si", 0.5, 0.1667, 0.4892], ["Si", 0.6667, 0.5, 0.4892], ["Si", 0.8333, 0.8333, 0.4892], ["Si", 0.6667, 1.0, 0.4892], ["Si", 0.8333, 0.3333, 0.4892], ["Si", 0.0, 0.6667, 0.4892], ["Si", 0.0, 0.1667, 0.4892], ["C", 0.1667, 0.6667, 0.4754], ["C", 0.3333, 0.0, 0.4754], ["C", 0.1667, 0.1667, 0.4754], ["C", 0.3333, 0.5, 0.4754], ["C", 0.5, 0.8333, 0.4754], ["C", 0.5, 0.3333, 0.4754], ["C", 0.6667, 0.6667, 0.4754], ["C", 0.8333, 0.0, 0.4754], ["C", 0.6667, 0.1667, 0.4754], ["C", 0.8333, 0.5, 0.4754], ["C", 0.0, 0.8333, 0.4754], ["C", 0.0, 0.3333, 0.4754], ["Si", 0.1667, 0.6667, 0.4341], ["Si", 0.3333, 0.0, 0.4341], ["Si", 0.1667, 0.1667, 0.4341], ["Si", 0.3333, 0.5, 0.4341], ["Si", 0.5, 0.8333, 0.4341], ["Si", 0.5, 0.3333, 0.4341], ["Si", 0.6667, 0.6667, 0.4341], ["Si", 0.8333, 0.0, 0.4341], ["Si", 0.6667, 0.1667, 0.4341], ["Si", 0.8333, 0.5, 0.4341], ["Si", 0.0, 0.8333, 0.4341], ["Si", 0.0, 0.3333, 0.4341], ["C", 1.0, 0.5, 0.4205], ["C", 0.1667, 0.8333, 0.4205], ["C", 0.0, 0.0, 0.4205], ["C", 0.1667, 0.3333, 0.4205], ["C", 0.3333, 0.6667, 0.4205], ["C", 0.3333, 0.1667, 0.4205], ["C", 0.5, 0.5, 0.4205], ["C", 0.6667, 0.8333, 0.4205], ["C", 0.5, 1.0, 0.4205], ["C", 0.6667, 0.3333, 0.4205], ["C", 0.8333, 0.6667, 0.4205], ["C", 0.8333, 0.1667, 0.4205], ["Si", 1.0, 0.5, 0.3791], ["Si", 0.1667, 0.8333, 0.3791], ["Si", 0.0, 0.0, 0.3791], ["Si", 0.1667, 0.3333, 0.3791], ["Si", 0.3333, 0.6667, 0.3791], ["Si", 0.3333, 0.1667, 0.3791], ["Si", 0.5, 0.5, 0.3791], ["Si", 0.6667, 0.8333, 0.3791], ["Si", 0.5, 1.0, 0.3791], ["Si", 0.6667, 0.3333, 0.3791], ["Si", 0.8333, 0.6667, 0.3791], ["Si", 0.8333, 0.1667, 0.3791], ["C", 0.1667, 0.6667, 0.3653], ["C", 0.3333, 0.0, 0.3653], ["C", 0.1667, 0.1667, 0.3653], ["C", 0.3333, 0.5, 0.3653], ["C", 0.5, 0.8333, 0.3653], ["C", 0.5, 0.3333, 0.3653], ["C", 0.6667, 0.6667, 0.3653], ["C", 0.8333, 0.0, 0.3653], ["C", 0.6667, 0.1667, 0.3653], ["C", 0.8333, 0.5, 0.3653], ["C", 0.0, 0.8333, 0.3653], ["C", 0.0, 0.3333, 0.3653], ["H", 0.1667, 0.6667, 0.3419], ["H", 0.3333, 0.0, 0.3419], ["H", 0.1667, 0.1667, 0.3419], ["H", 0.3333, 0.5, 0.3419], ["H", 0.5, 0.8333, 0.3419], ["H", 0.5, 0.3333, 0.3419], ["H", 0.6667, 0.6667, 0.3419], ["H", 0.8333, 0.0, 0.3419], ["H", 0.6667, 0.1667, 0.3419], ["H", 0.8333, 0.5, 0.3419], ["H", 0.0, 0.8333, 0.3419], ["H", 0.0, 0.3333, 0.3419], ["Si", 0.9945, 0.4989, 0.9978], ["Si", 0.1661, 0.8324, 0.0008], ["Si", 0.9991, 0.9996, 0.0013], ["Si", 0.1598, 0.3292, 0.0008], ["Si", 0.3293, 0.6625, 0.0004], ["Si", 0.3279, 0.1698, 0.001], ["Si", 0.4977, 0.4989, 0.9996], ["Si", 0.6622, 0.8303, 0.998], ["Si", 0.4993, 0.9995, 0.0013], ["Si", 0.6611, 0.3308, 0.9992], ["Si", 0.8366, 0.6722, 0.0004], ["Si", 0.8292, 0.1661, 0.9992], ["C", 0.1639, 0.6644, 0.0133], ["C", 0.3325, 0.0018, 0.0134], ["C", 0.1618, 0.1657, 0.0153], ["C", 0.3299, 0.4966, 0.0138], ["C", 0.4971, 0.8306, 0.0137], ["C", 0.4971, 0.3338, 0.0139], ["C", 0.6652, 0.6672, 0.013], ["C", 0.8294, 0.9977, 0.0126], ["C", 0.6649, 0.1666, 0.0142], ["C", 0.8297, 0.5001, 0.013], ["C", 0.0018, 0.8355, 0.0151], ["C", 0.9948, 0.3327, 0.0133], ["Si", 0.1659, 0.6658, 0.0548], ["Si", 0.3332, 0.0004, 0.055], ["Si", 0.1658, 0.1666, 0.0557], ["Si", 0.3328, 0.4993, 0.055], ["Si", 0.4999, 0.8327, 0.055], ["Si", 0.4998, 0.3338, 0.055], ["Si", 0.6663, 0.6669, 0.0546], ["Si", 0.8322, 0.9994, 0.0545], ["Si", 0.6669, 0.1671, 0.0551], ["Si", 0.8328, 0.4998, 0.0544], ["Si", 0.0004, 0.8337, 0.0556], ["Si", 0.9987, 0.3333, 0.0546], ["C", 0.1667, 0.5, 0.0687], ["C", 0.3333, 0.8333, 0.0687], ["C", 0.1667, 1.0, 0.0687], ["C", 0.3333, 0.3333, 0.0687], ["C", 0.5, 0.6667, 0.0687], ["C", 0.5, 0.1667, 0.0687], ["C", 0.6667, 0.5, 0.0687], ["C", 0.8333, 0.8333, 0.0687], ["C", 0.6667, 1.0, 0.0687], ["C", 0.8333, 0.3333, 0.0687], ["C", 0.0, 0.6667, 0.0687], ["C", 0.0, 0.1667, 0.0687], ["Si", 0.1667, 0.5, 0.1101], ["Si", 0.3333, 0.8333, 0.1101], ["Si", 0.1667, 1.0, 0.1101], ["Si", 0.3333, 0.3333, 0.1101], ["Si", 0.5, 0.6667, 0.1101], ["Si", 0.5, 0.1667, 0.1101], ["Si", 0.6667, 0.5, 0.1101], ["Si", 0.8333, 0.8333, 0.1101], ["Si", 0.6667, 1.0, 0.1101], ["Si", 0.8333, 0.3333, 0.1101], ["Si", 0.0, 0.6667, 0.1101], ["Si", 0.0, 0.1667, 0.1101], ["C", 0.1667, 0.6667, 0.1239], ["C", 0.3333, 0.0, 0.1239], ["C", 0.1667, 0.1667, 0.1239], ["C", 0.3333, 0.5, 0.1239], ["C", 0.5, 0.8333, 0.1239], ["C", 0.5, 0.3333, 0.1239], ["C", 0.6667, 0.6667, 0.1239], ["C", 0.8333, 0.0, 0.1239], ["C", 0.6667, 0.1667, 0.1239], ["C", 0.8333, 0.5, 0.1239], ["C", 0.0, 0.8333, 0.1239], ["C", 0.0, 0.3333, 0.1239], ["Si", 0.1667, 0.6667, 0.1652], ["Si", 0.3333, 0.0, 0.1652], ["Si", 0.1667, 0.1667, 0.1652], ["Si", 0.3333, 0.5, 0.1652], ["Si", 0.5, 0.8333, 0.1652], ["Si", 0.5, 0.3333, 0.1652], ["Si", 0.6667, 0.6667, 0.1652], ["Si", 0.8333, 0.0, 0.1652], ["Si", 0.6667, 0.1667, 0.1652], ["Si", 0.8333, 0.5, 0.1652], ["Si", 0.0, 0.8333, 0.1652], ["Si", 0.0, 0.3333, 0.1652], ["C", 1.0, 0.5, 0.1788], ["C", 0.1667, 0.8333, 0.1788], ["C", 0.0, 0.0, 0.1788], ["C", 0.1667, 0.3333, 0.1788], ["C", 0.3333, 0.6667, 0.1788], ["C", 0.3333, 0.1667, 0.1788], ["C", 0.5, 0.5, 0.1788], ["C", 0.6667, 0.8333, 0.1788], ["C", 0.5, 1.0, 0.1788], ["C", 0.6667, 0.3333, 0.1788], ["C", 0.8333, 0.6667, 0.1788], ["C", 0.8333, 0.1667, 0.1788], ["Si", 1.0, 0.5, 0.2203], ["Si", 0.1667, 0.8333, 0.2203], ["Si", 0.0, 0.0, 0.2203], ["Si", 0.1667, 0.3333, 0.2203], ["Si", 0.3333, 0.6667, 0.2203], ["Si", 0.3333, 0.1667, 0.2203], ["Si", 0.5, 0.5, 0.2203], ["Si", 0.6667, 0.8333, 0.2203], ["Si", 0.5, 1.0, 0.2203], ["Si", 0.6667, 0.3333, 0.2203], ["Si", 0.8333, 0.6667, 0.2203], ["Si", 0.8333, 0.1667, 0.2203], ["C", 0.1667, 0.6667, 0.234], ["C", 0.3333, 0.0, 0.234], ["C", 0.1667, 0.1667, 0.234], ["C", 0.3333, 0.5, 0.234], ["C", 0.5, 0.8333, 0.234], ["C", 0.5, 0.3333, 0.234], ["C", 0.6667, 0.6667, 0.234], ["C", 0.8333, 0.0, 0.234], ["C", 0.6667, 0.1667, 0.234], ["C", 0.8333, 0.5, 0.234], ["C", 0.0, 0.8333, 0.234], ["C", 0.0, 0.3333, 0.234], ["H", 0.1667, 0.6667, 0.2574], ["H", 0.3333, 0.0, 0.2574], ["H", 0.1667, 0.1667, 0.2574], ["H", 0.3333, 0.5, 0.2574], ["H", 0.5, 0.8333, 0.2574], ["H", 0.5, 0.3333, 0.2574], ["H", 0.6667, 0.6667, 0.2574], ["H", 0.8333, 0.0, 0.2574], ["H", 0.6667, 0.1667, 0.2574], ["H", 0.8333, 0.5, 0.2574], ["H", 0.0, 0.8333, 0.2574], ["H", 0.0, 0.3333, 0.2574], ["O", 0.9893, 0.4973, 0.9628], ["Ti", 0.6696, 0.0043, 0.6642], ["Ti", 0.6692, 0.1798, 0.7235], ["O", 0.146, 0.311, 0.9654], ["Ti", 0.499, 0.6906, 0.7978], ["O", 0.6097, 0.2841, 0.7437], ["Sr", 0.1139, 0.4473, 0.9255], ["N", 0.9017, 0.1456, 0.8436], ["O", 0.7019, 0.7002, 0.689], ["O", 0.4389, 0.0484, 0.7194], ["N", 0.1837, 0.0201, 0.9184], ["O", 0.868, 0.2968, 0.7333], ["O", 0.8105, 0.1516, 0.9633], ["Sr", 0.0203, 0.0356, 0.6845], ["Ti", 0.0689, 0.8256, 0.8396], ["O", 0.7187, 0.8268, 0.8027], ["O", 0.6713, 0.3432, 0.6335], ["O", 0.4745, 0.3882, 0.6929], ["Sr", 0.4643, 0.1508, 0.9313], ["N", 0.1753, 0.9854, 0.7468], ["O", 0.4473, 0.7842, 0.7687], ["Ti", 0.0869, 0.7862, 0.7303], ["N", 0.9914, 0.3349, 0.7973], ["Sr", 0.7965, 0.5065, 0.9325], ["N", 0.8664, 0.6664, 0.8504], ["N", 0.4992, 0.5086, 0.6379], ["O", 0.5295, 0.0159, 0.6342], ["O", 0.469, 0.3866, 0.8206], ["O", 0.8675, 0.5008, 0.6835], ["Ti", 0.5377, 0.9827, 0.7805], ["O", 0.197, 0.6911, 0.7211], ["O", 0.6501, 0.5944, 0.8971], ["Ti", 0.0842, 0.0318, 0.7762], ["O", 0.9836, 0.1402, 0.9119], ["N", 0.6446, 0.0594, 0.8148], ["O", 0.5579, 0.5702, 0.7749], ["O", 0.3364, 0.1747, 0.6373], ["Ti", 0.1438, 0.5429, 0.8095], ["O", 0.1626, 0.4063, 0.7443], ["Sr", 0.7939, 0.6401, 0.7954], ["O", 0.0181, 0.9334, 0.8677], ["N", 0.3104, 0.5213, 0.7963], ["Sr", 0.3764, 0.8097, 0.8779], ["O", 0.7618, 0.8892, 0.8721], ["O", 0.9644, 0.0834, 0.7572], ["O", 0.3908, 0.6311, 0.9079], ["O", 0.3319, 0.6489, 0.9644], ["O", 0.4254, 0.2147, 0.8805], ["O", 0.6837, 0.1946, 0.6835], ["Ti", 0.0366, 0.862, 0.9434], ["O", 0.5182, 0.8853, 0.6849], ["Ti", 0.668, 0.6787, 0.6516], ["Ti", 0.1701, 0.1828, 0.9387], ["Ti", 0.4791, 0.6498, 0.9429], ["N", 0.1001, 0.6575, 0.8372], ["Ti", 0.8095, 0.7396, 0.8827], ["O", 0.1595, 0.1962, 0.8609], ["O", 0.5076, 0.9988, 0.9654], ["O", 0.3622, 0.2936, 0.7508], ["O", 0.6727, 0.8489, 0.6356], ["O", 0.8612, 0.7024, 0.9655], ["O", 0.3906, 0.5923, 0.7205], ["O", 0.1627, 0.8315, 0.9647], ["Sr", 0.7087, 0.5148, 0.7175], ["O", 0.9352, 0.7535, 0.9117], ["O", 0.0051, 0.0059, 0.6355], ["N", 0.6388, 0.8254, 0.9592], ["Ti", 0.6913, 0.9132, 0.8341], ["Sr", 0.1981, 0.5318, 0.6717], ["Ti", 0.8105, 0.3489, 0.6557], ["Sr", 0.629, 0.8239, 0.7232], ["Ti", 0.3383, 0.3938, 0.7173], ["O", 0.1666, 0.4399, 0.8457], ["O", 0.6447, 0.3187, 0.9643], ["Ti", 0.9221, 0.526, 0.857], ["O", 0.0107, 0.0002, 0.9649], ["N", 0.9863, 0.5062, 0.637], ["Sr", 0.3445, 0.9552, 0.6686], ["O", 0.5792, 0.0022, 0.909], ["O", 0.3328, 0.6856, 0.6353], ["Ti", 0.9851, 0.2691, 0.7564], ["O", 0.4975, 0.5104, 0.9635], ["O", 0.2745, 0.3182, 0.9143], ["N", 0.8316, 0.6718, 0.6361], ["O", 0.3131, 0.181, 0.9658], ["Ti", 0.3868, 0.1268, 0.747], ["O", 0.1421, 0.811, 0.6354], ["O", 0.9454, 0.4851, 0.8929], ["Ti", 0.6568, 0.9996, 0.9436], ["Ti", 0.953, 0.067, 0.8766], ["Ti", 0.3507, 0.3348, 0.6577], ["Ti", 0.2339, 0.0834, 0.8802], ["Ti", 0.8219, 0.2327, 0.8209], ["O", 0.4226, 0.0643, 0.7829], ["Ti", 0.3868, 0.3978, 0.7879], ["O", 0.1901, 0.2033, 0.798], ["O", 0.7972, 0.0183, 0.691], ["O", 0.2618, 0.9537, 0.855], ["Ti", 0.1034, 0.2688, 0.829], ["O", 0.0296, 0.8838, 0.8042], ["O", 0.6639, 0.044, 0.7513], ["Sr", 0.4143, 0.4589, 0.8725], ["O", 0.8282, 0.1888, 0.6363], ["O", 0.7738, 0.3618, 0.8361], ["N", 0.2097, 0.3027, 0.6893], ["O", 0.2001, 0.3494, 0.6349], ["Sr", 0.4951, 0.1844, 0.833], ["N", 0.4992, 0.7677, 0.8354], ["O", 0.1466, 0.6372, 0.7764], ["Ti", 0.9749, 0.6666, 0.6573], ["O", 0.0574, 0.8088, 0.6919], ["O", 0.9157, 0.692, 0.7473], ["Ti", 0.2653, 0.6143, 0.7478]]}, "structure_after_r2scan": {"lattice_angstrom": [[9.228, 5.328, 0.0], [-9.228, 5.328, 0.0], [0.0, 0.0, 45.726]], "sites_fractional": [["Si", 0.0021, 0.5018, 0.5988], ["Si", 0.1618, 0.8282, 0.5991], ["Si", 0.0014, 0.0016, 0.6003], ["Si", 0.1742, 0.3356, 0.5993], ["Si", 0.3345, 0.6716, 0.6005], ["Si", 0.3331, 0.1648, 0.5997], ["Si", 0.4979, 0.501, 0.5994], ["Si", 0.6685, 0.8392, 0.5985], ["Si", 0.5081, 0.0036, 0.5993], ["Si", 0.6676, 0.3355, 0.5976], ["Si", 0.836, 0.6681, 0.5975], ["Si", 0.8362, 0.1715, 0.5995], ["C", 0.1673, 0.6671, 0.5851], ["C", 0.3343, 0.9982, 0.5874], ["C", 0.1691, 0.167, 0.5856], ["C", 0.3354, 0.5045, 0.5854], ["C", 0.502, 0.8355, 0.5853], ["C", 0.4991, 0.3335, 0.5859], ["C", 0.6671, 0.6692, 0.5861], ["C", 0.8351, 0.0041, 0.586], ["C", 0.67, 0.1705, 0.5847], ["C", 0.8345, 0.5009, 0.5845], ["C", 0.0009, 0.8353, 0.5849], ["C", 0.0047, 0.3349, 0.5864], ["Si", 0.1666, 0.6664, 0.5443], ["Si", 0.3331, 0.9993, 0.5449], ["Si", 0.1671, 0.1666, 0.5445], ["Si", 0.3336, 0.501, 0.5445], ["Si", 0.5001, 0.8334, 0.5443], ["Si", 0.4992, 0.3331, 0.5443], ["Si", 0.6662, 0.667, 0.5443], ["Si", 0.8336, 0.001, 0.5445], ["Si", 0.6674, 0.167, 0.544], ["Si", 0.8339, 0.5002, 0.5438], ["Si", 0.0003, 0.8337, 0.5441], ["Si", 0.001, 0.3335, 0.5446], ["C", 0.1667, 0.5, 0.5306], ["C", 0.3333, 0.8333, 0.5306], ["C", 0.1667, 1.0, 0.5306], ["C", 0.3333, 0.3333, 0.5306], ["C", 0.5, 0.6667, 0.5306], ["C", 0.5, 0.1667, 0.5306], ["C", 0.6667, 0.5, 0.5306], ["C", 0.8333, 0.8333, 0.5306], ["C", 0.6667, 1.0, 0.5306], ["C", 0.8333, 0.3333, 0.5306], ["C", 0.0, 0.6667, 0.5306], ["C", 0.0, 0.1667, 0.5306], ["Si", 0.1667, 0.5, 0.4892], ["Si", 0.3333, 0.8333, 0.4892], ["Si", 0.1667, 1.0, 0.4892], ["Si", 0.3333, 0.3333, 0.4892], ["Si", 0.5, 0.6667, 0.4892], ["Si", 0.5, 0.1667, 0.4892], ["Si", 0.6667, 0.5, 0.4892], ["Si", 0.8333, 0.8333, 0.4892], ["Si", 0.6667, 1.0, 0.4892], ["Si", 0.8333, 0.3333, 0.4892], ["Si", 0.0, 0.6667, 0.4892], ["Si", 0.0, 0.1667, 0.4892], ["C", 0.1667, 0.6667, 0.4754], ["C", 0.3333, 0.0, 0.4754], ["C", 0.1667, 0.1667, 0.4754], ["C", 0.3333, 0.5, 0.4754], ["C", 0.5, 0.8333, 0.4754], ["C", 0.5, 0.3333, 0.4754], ["C", 0.6667, 0.6667, 0.4754], ["C", 0.8333, 0.0, 0.4754], ["C", 0.6667, 0.1667, 0.4754], ["C", 0.8333, 0.5, 0.4754], ["C", 0.0, 0.8333, 0.4754], ["C", 0.0, 0.3333, 0.4754], ["Si", 0.1667, 0.6667, 0.4341], ["Si", 0.3333, 0.0, 0.4341], ["Si", 0.1667, 0.1667, 0.4341], ["Si", 0.3333, 0.5, 0.4341], ["Si", 0.5, 0.8333, 0.4341], ["Si", 0.5, 0.3333, 0.4341], ["Si", 0.6667, 0.6667, 0.4341], ["Si", 0.8333, 0.0, 0.4341], ["Si", 0.6667, 0.1667, 0.4341], ["Si", 0.8333, 0.5, 0.4341], ["Si", 0.0, 0.8333, 0.4341], ["Si", 0.0, 0.3333, 0.4341], ["C", 1.0, 0.5, 0.4205], ["C", 0.1667, 0.8333, 0.4205], ["C", 0.0, 0.0, 0.4205], ["C", 0.1667, 0.3333, 0.4205], ["C", 0.3333, 0.6667, 0.4205], ["C", 0.3333, 0.1667, 0.4205], ["C", 0.5, 0.5, 0.4205], ["C", 0.6667, 0.8333, 0.4205], ["C", 0.5, 1.0, 0.4205], ["C", 0.6667, 0.3333, 0.4205], ["C", 0.8333, 0.6667, 0.4205], ["C", 0.8333, 0.1667, 0.4205], ["Si", 1.0, 0.5, 0.3791], ["Si", 0.1667, 0.8333, 0.3791], ["Si", 0.0, 0.0, 0.3791], ["Si", 0.1667, 0.3333, 0.3791], ["Si", 0.3333, 0.6667, 0.3791], ["Si", 0.3333, 0.1667, 0.3791], ["Si", 0.5, 0.5, 0.3791], ["Si", 0.6667, 0.8333, 0.3791], ["Si", 0.5, 1.0, 0.3791], ["Si", 0.6667, 0.3333, 0.3791], ["Si", 0.8333, 0.6667, 0.3791], ["Si", 0.8333, 0.1667, 0.3791], ["C", 0.1667, 0.6667, 0.3653], ["C", 0.3333, 0.0, 0.3653], ["C", 0.1667, 0.1667, 0.3653], ["C", 0.3333, 0.5, 0.3653], ["C", 0.5, 0.8333, 0.3653], ["C", 0.5, 0.3333, 0.3653], ["C", 0.6667, 0.6667, 0.3653], ["C", 0.8333, 0.0, 0.3653], ["C", 0.6667, 0.1667, 0.3653], ["C", 0.8333, 0.5, 0.3653], ["C", 0.0, 0.8333, 0.3653], ["C", 0.0, 0.3333, 0.3653], ["H", 0.1667, 0.6667, 0.3419], ["H", 0.3333, 0.0, 0.3419], ["H", 0.1667, 0.1667, 0.3419], ["H", 0.3333, 0.5, 0.3419], ["H", 0.5, 0.8333, 0.3419], ["H", 0.5, 0.3333, 0.3419], ["H", 0.6667, 0.6667, 0.3419], ["H", 0.8333, 0.0, 0.3419], ["H", 0.6667, 0.1667, 0.3419], ["H", 0.8333, 0.5, 0.3419], ["H", 0.0, 0.8333, 0.3419], ["H", 0.0, 0.3333, 0.3419], ["Si", 0.9958, 0.4973, 0.9983], ["Si", 0.1663, 0.831, 0.0009], ["Si", 0.999, 0.9979, 0.0014], ["Si", 0.1593, 0.3266, 0.001], ["Si", 0.3294, 0.6614, 0.0006], ["Si", 0.3281, 0.1678, 0.001], ["Si", 0.4983, 0.4974, 0.0002], ["Si", 0.6628, 0.8296, 0.9989], ["Si", 0.4998, 0.9981, 0.0013], ["Si", 0.661, 0.3289, 0.9993], ["Si", 0.8359, 0.6694, 0.0006], ["Si", 0.8299, 0.1652, 0.9995], ["C", 0.1644, 0.6636, 0.0133], ["C", 0.3328, 0.0003, 0.0132], ["C", 0.1623, 0.1638, 0.0152], ["C", 0.3297, 0.4952, 0.0136], ["C", 0.4969, 0.8293, 0.0138], ["C", 0.4971, 0.332, 0.0139], ["C", 0.6657, 0.6657, 0.0132], ["C", 0.8304, 0.9972, 0.0128], ["C", 0.6652, 0.1652, 0.0141], ["C", 0.8299, 0.4982, 0.0129], ["C", 0.0015, 0.8336, 0.0149], ["C", 0.9956, 0.3315, 0.0134], ["Si", 0.166, 0.6658, 0.0548], ["Si", 0.3333, 0.0002, 0.055], ["Si", 0.1658, 0.1661, 0.0557], ["Si", 0.3326, 0.4989, 0.055], ["Si", 0.4996, 0.8324, 0.0551], ["Si", 0.4997, 0.3334, 0.055], ["Si", 0.6665, 0.6666, 0.0548], ["Si", 0.8325, 0.9993, 0.0547], ["Si", 0.6669, 0.1669, 0.0551], ["Si", 0.8326, 0.4994, 0.0545], ["Si", 0.0004, 0.8334, 0.0556], ["Si", 0.9987, 0.333, 0.0548], ["C", 0.1667, 0.5, 0.0687], ["C", 0.3333, 0.8333, 0.0687], ["C", 0.1667, 1.0, 0.0687], ["C", 0.3333, 0.3333, 0.0687], ["C", 0.5, 0.6667, 0.0687], ["C", 0.5, 0.1667, 0.0687], ["C", 0.6667, 0.5, 0.0687], ["C", 0.8333, 0.8333, 0.0687], ["C", 0.6667, 1.0, 0.0687], ["C", 0.8333, 0.3333, 0.0687], ["C", 0.0, 0.6667, 0.0687], ["C", 0.0, 0.1667, 0.0687], ["Si", 0.1667, 0.5, 0.1101], ["Si", 0.3333, 0.8333, 0.1101], ["Si", 0.1667, 1.0, 0.1101], ["Si", 0.3333, 0.3333, 0.1101], ["Si", 0.5, 0.6667, 0.1101], ["Si", 0.5, 0.1667, 0.1101], ["Si", 0.6667, 0.5, 0.1101], ["Si", 0.8333, 0.8333, 0.1101], ["Si", 0.6667, 1.0, 0.1101], ["Si", 0.8333, 0.3333, 0.1101], ["Si", 0.0, 0.6667, 0.1101], ["Si", 0.0, 0.1667, 0.1101], ["C", 0.1667, 0.6667, 0.1239], ["C", 0.3333, 0.0, 0.1239], ["C", 0.1667, 0.1667, 0.1239], ["C", 0.3333, 0.5, 0.1239], ["C", 0.5, 0.8333, 0.1239], ["C", 0.5, 0.3333, 0.1239], ["C", 0.6667, 0.6667, 0.1239], ["C", 0.8333, 0.0, 0.1239], ["C", 0.6667, 0.1667, 0.1239], ["C", 0.8333, 0.5, 0.1239], ["C", 0.0, 0.8333, 0.1239], ["C", 0.0, 0.3333, 0.1239], ["Si", 0.1667, 0.6667, 0.1652], ["Si", 0.3333, 0.0, 0.1652], ["Si", 0.1667, 0.1667, 0.1652], ["Si", 0.3333, 0.5, 0.1652], ["Si", 0.5, 0.8333, 0.1652], ["Si", 0.5, 0.3333, 0.1652], ["Si", 0.6667, 0.6667, 0.1652], ["Si", 0.8333, 0.0, 0.1652], ["Si", 0.6667, 0.1667, 0.1652], ["Si", 0.8333, 0.5, 0.1652], ["Si", 0.0, 0.8333, 0.1652], ["Si", 0.0, 0.3333, 0.1652], ["C", 1.0, 0.5, 0.1788], ["C", 0.1667, 0.8333, 0.1788], ["C", 0.0, 0.0, 0.1788], ["C", 0.1667, 0.3333, 0.1788], ["C", 0.3333, 0.6667, 0.1788], ["C", 0.3333, 0.1667, 0.1788], ["C", 0.5, 0.5, 0.1788], ["C", 0.6667, 0.8333, 0.1788], ["C", 0.5, 1.0, 0.1788], ["C", 0.6667, 0.3333, 0.1788], ["C", 0.8333, 0.6667, 0.1788], ["C", 0.8333, 0.1667, 0.1788], ["Si", 1.0, 0.5, 0.2203], ["Si", 0.1667, 0.8333, 0.2203], ["Si", 0.0, 0.0, 0.2203], ["Si", 0.1667, 0.3333, 0.2203], ["Si", 0.3333, 0.6667, 0.2203], ["Si", 0.3333, 0.1667, 0.2203], ["Si", 0.5, 0.5, 0.2203], ["Si", 0.6667, 0.8333, 0.2203], ["Si", 0.5, 1.0, 0.2203], ["Si", 0.6667, 0.3333, 0.2203], ["Si", 0.8333, 0.6667, 0.2203], ["Si", 0.8333, 0.1667, 0.2203], ["C", 0.1667, 0.6667, 0.234], ["C", 0.3333, 0.0, 0.234], ["C", 0.1667, 0.1667, 0.234], ["C", 0.3333, 0.5, 0.234], ["C", 0.5, 0.8333, 0.234], ["C", 0.5, 0.3333, 0.234], ["C", 0.6667, 0.6667, 0.234], ["C", 0.8333, 0.0, 0.234], ["C", 0.6667, 0.1667, 0.234], ["C", 0.8333, 0.5, 0.234], ["C", 0.0, 0.8333, 0.234], ["C", 0.0, 0.3333, 0.234], ["H", 0.1667, 0.6667, 0.2574], ["H", 0.3333, 0.0, 0.2574], ["H", 0.1667, 0.1667, 0.2574], ["H", 0.3333, 0.5, 0.2574], ["H", 0.5, 0.8333, 0.2574], ["H", 0.5, 0.3333, 0.2574], ["H", 0.6667, 0.6667, 0.2574], ["H", 0.8333, 0.0, 0.2574], ["H", 0.6667, 0.1667, 0.2574], ["H", 0.8333, 0.5, 0.2574], ["H", 0.0, 0.8333, 0.2574], ["H", 0.0, 0.3333, 0.2574], ["O", 0.9944, 0.4964, 0.9632], ["Ti", 0.6743, 0.9976, 0.6636], ["Ti", 0.6794, 0.1589, 0.725], ["O", 0.1421, 0.3028, 0.9655], ["Ti", 0.515, 0.6685, 0.7951], ["O", 0.6205, 0.2627, 0.7463], ["Sr", 0.1316, 0.4556, 0.9275], ["N", 0.9229, 0.1182, 0.8416], ["O", 0.7078, 0.6817, 0.6884], ["O", 0.4429, 0.0443, 0.717], ["N", 0.1797, 0.0108, 0.9177], ["O", 0.8766, 0.2673, 0.7378], ["O", 0.8136, 0.1507, 0.9634], ["Sr", 0.0229, 0.02, 0.6829], ["Ti", 0.0854, 0.8012, 0.8388], ["O", 0.7298, 0.7836, 0.8046], ["O", 0.6743, 0.3375, 0.6339], ["O", 0.4761, 0.3724, 0.692], ["Sr", 0.465, 0.1461, 0.932], ["N", 0.1861, 0.9639, 0.7479], ["O", 0.4581, 0.7452, 0.7646], ["Ti", 0.0884, 0.771, 0.7294], ["N", 0.0266, 0.3272, 0.7987], ["Sr", 0.8053, 0.4992, 0.9329], ["N", 0.8875, 0.6431, 0.8495], ["N", 0.4997, 0.5017, 0.6378], ["O", 0.534, 0.0125, 0.6344], ["O", 0.5217, 0.3613, 0.8153], ["O", 0.8758, 0.4948, 0.6837], ["Ti", 0.5371, 0.943, 0.7833], ["O", 0.1952, 0.6737, 0.7202], ["O", 0.6628, 0.5608, 0.8917], ["Ti", 0.1018, 0.0105, 0.7777], ["O", 0.9811, 0.1212, 0.9105], ["N", 0.6955, 0.0639, 0.8075], ["O", 0.5685, 0.5477, 0.7709], ["O", 0.3375, 0.1678, 0.6368], ["Ti", 0.177, 0.5293, 0.8119], ["O", 0.1852, 0.3927, 0.7459], ["Sr", 0.7986, 0.5962, 0.7951], ["O", 0.0288, 0.9093, 0.8652], ["N", 0.348, 0.4949, 0.8045], ["Sr", 0.4124, 0.8065, 0.8761], ["O", 0.7643, 0.8648, 0.8685], ["O", 0.9808, 0.0668, 0.7604], ["O", 0.4158, 0.6293, 0.9071], ["O", 0.3335, 0.6483, 0.9641], ["O", 0.4304, 0.1954, 0.8803], ["O", 0.7004, 0.1908, 0.6853], ["Ti", 0.0306, 0.8541, 0.9441], ["O", 0.5238, 0.879, 0.6847], ["Ti", 0.6703, 0.6702, 0.651], ["Ti", 0.1691, 0.1771, 0.9392], ["Ti", 0.4852, 0.6504, 0.9442], ["N", 0.1215, 0.634, 0.8377], ["Ti", 0.8173, 0.7168, 0.8795], ["O", 0.1737, 0.1752, 0.8624], ["O", 0.5105, 0.9962, 0.9652], ["O", 0.3678, 0.2684, 0.7502], ["O", 0.6736, 0.8414, 0.6356], ["O", 0.86, 0.6967, 0.9653], ["O", 0.3896, 0.5742, 0.7159], ["O", 0.1626, 0.8305, 0.9646], ["Sr", 0.7076, 0.4917, 0.7172], ["O", 0.9304, 0.7483, 0.9114], ["O", 0.001, 0.0003, 0.6348], ["N", 0.6431, 0.8251, 0.9599], ["Ti", 0.7188, 0.9079, 0.8296], ["Sr", 0.1989, 0.5172, 0.6702], ["Ti", 0.8142, 0.3415, 0.6556], ["Sr", 0.6325, 0.8048, 0.7207], ["Ti", 0.3402, 0.3733, 0.7166], ["O", 0.1769, 0.4155, 0.849], ["O", 0.6449, 0.3169, 0.9642], ["Ti", 0.9441, 0.5066, 0.8584], ["O", 0.0091, 0.9955, 0.9647], ["N", 0.9877, 0.4996, 0.6367], ["Sr", 0.3446, 0.938, 0.6675], ["O", 0.5891, 1.0, 0.9086], ["O", 0.3314, 0.6828, 0.6354], ["Ti", 0.008, 0.253, 0.7585], ["O", 0.5006, 0.5095, 0.9638], ["O", 0.2749, 0.3175, 0.9159], ["N", 0.8324, 0.664, 0.6356], ["O", 0.312, 0.175, 0.9656], ["Ti", 0.4025, 0.1079, 0.7481], ["O", 0.1383, 0.805, 0.6351], ["O", 0.9635, 0.4832, 0.8954], ["Ti", 0.6619, 0.9992, 0.944], ["Ti", 0.964, 0.0425, 0.8764], ["Ti", 0.3532, 0.326, 0.6568], ["Ti", 0.2398, 0.0538, 0.8797], ["Ti", 0.8544, 0.2238, 0.8212], ["O", 0.429, 0.0299, 0.7846], ["Ti", 0.415, 0.3741, 0.7876], ["O", 0.2159, 0.1818, 0.8003], ["O", 0.8012, 0.0054, 0.6903], ["O", 0.2756, 0.9259, 0.8555], ["Ti", 0.1287, 0.2516, 0.8299], ["O", 0.0442, 0.8539, 0.8035], ["O", 0.6401, 0.0031, 0.7495], ["Sr", 0.4177, 0.4288, 0.8746], ["O", 0.8308, 0.1843, 0.636], ["O", 0.7957, 0.3372, 0.8398], ["N", 0.2094, 0.2859, 0.6893], ["O", 0.2022, 0.3417, 0.6348], ["Sr", 0.5201, 0.1583, 0.8349], ["N", 0.515, 0.8087, 0.8233], ["O", 0.1813, 0.616, 0.778], ["Ti", 0.9754, 0.6577, 0.6568], ["O", 0.0619, 0.8017, 0.6916], ["O", 0.9191, 0.6715, 0.7468], ["Ti", 0.2765, 0.6016, 0.7441]]}, "definitions": "The barrier for holes is the channel's valence edge less the insulator's, and that for electrons is the insulator's conduction edge less the channel's. By our own rule, the glass's valence edge passes over one filled level for every 20 anions, which in oxides usually puts it 0.2 to 0.7 eV under the highest, and with nitrogen can put it further. Its conduction edge passes over up to as many empty levels that are spread over fewer than ten atoms.", "run_times": ["r²SCAN and HSE06 on the channel's crystal (8 atoms): 8 s on 16 vCPUs (Intel Xeon).", "melt, quench and vibrations of the glass with PET-MAD, 6 runs (102 atoms): 1,636 to 1,842 s each on 4 vCPUs (AMD EPYC).", "r²SCAN relaxation of the glass in the DFT code, 6 runs (102 atoms): 152 to 692 s each on 16 vCPUs (AMD EPYC, Intel Xeon).", "levels of the glass in the DFT code, once with HSE06 and twice with dielectric-dependent PBE0, 6 runs (102 atoms): 375 to 669 s each on 16 vCPUs (Intel Xeon).", "melt and quench of the insulator on the channel with PET-MAD, 10 runs (281 atoms): 1,233 to 2,043 s each on 16 vCPUs (AMD EPYC).", "r²SCAN relaxation of the stack in the DFT code, 10 runs (377 atoms): 285 to 644 s each on 16 vCPUs (AMD EPYC, Intel Xeon)."]}